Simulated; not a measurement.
{"formula": "BaAgSn2Se6", "space_group": "C2/c", "property": "Mössbauer parameters", "of": {"nucleus": "119Sn"}, "method": {"name": "r²SCAN+rVV10", "program": "dft", "known_error": "In our tests its isomer shifts missed 27 measured ones by 0.12 mm/s on average, and its splittings were typically a quarter off, and too large for tin(II)."}, "notes": ["The parameters are for atoms at rest. Velocities are for the γ ray of 23.87 keV. The splitting has the sign of eQVzz, for the excited level's tabulated quadrupole moment Q of −132 mb (Stone, IAEA, INDC(NDS)-0833, 2021).", "The isomer shift is against CaSnO₃ or SnO₂, from the density at the nucleus by a straight line that is fitted to the measured shifts of 27 sites. How well it ranks similar crystals hasn't been tested.", "Spin–orbit coupling is left out, which can move the gradients at and beside Sn. In our tests it moved some heavy elements' by next to nothing, and Bi's in Bi₂Se₃ by over half.", "The remaining notes are on the crystal's structure and ground state.", "r²SCAN+rVV10 puts Cu's and Ag's filled d levels too high, so such a compound's gap is typically 0.6 to 1.1 eV too narrow, and can close."], "structure": {"cell": {"a": 14.698, "b": 12.214, "c": 7.096, "beta": 113.2}, "sites": [["Ag", "4e", 0, 0.1091, 0.25], ["Ba", "4e", 0, 0.6951, 0.25], ["Sn", "8f", 0.2278, 0.3933, 0.3704], ["Se", "8f", 0.1008, 0.0769, 0.6296], ["Se", "8f", 0.1215, 0.4797, 0.5402], ["Se", "8f", 0.1606, 0.2088, 0.2154]], "relaxed_in": "r²SCAN+rVV10", "starting_structure": "a calculated one from the Alexandria database"}, "values": {"sites": {"Sn": {"isomer_shift_mm_per_s": 1.68, "quadrupole_splitting_mm_per_s": -1.3, "Vzz_1e21_V_per_m2": 15.5, "asymmetry": 0.31, "Vzz_axis": "towards a neighbouring Se"}}}, "ground_state": {"method": "r²SCAN+rVV10", "program": "dft", "energy_above_hull_meV_per_atom": 100, "magnetic_order": "none"}, "notes_on_the_results": {"notes": ["By Löwdin's projections, Sn's valence shell holds 1.28 s and 2.03 p electrons, of which the p orbital along the axis of Vzz holds 0.64 electrons, and the two across it 0.69 each on average. These counts move charge from anions to cations, so they compare only between sites with like neighbours, and to about 0.03 electron. In our tests an imbalance of under 0.2 electron followed the gradient poorly. In a few test crystals an s electron was worth about +3.6 mm/s of shift, and a p electron −0.4."]}, "run_times": {"this_property": ["r²SCAN+rVV10 single point with electric field gradients, 2 runs (20 atoms): 35 s (168 k-points) and 62 s (360 k-points) on 16 vCPUs (AMD EPYC).", "r²SCAN+rVV10 single point (20 atoms, 168 k-points): 52 s on 16 vCPUs (AMD EPYC).", "Together these used 40 vCPU-minutes."]}}